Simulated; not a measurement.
{"formula": "La2IrPt", "space_group": "P2_1/m", "property": "orbital make-up of the electronic states", "method": {"name": "r²SCAN, with Löwdin's projections of the states", "program": "our DFT code", "known_error": "In our tests on 61 crystals, our DFT code and VASP agreed within 0.05 eV on a centre and 1 point on a share nine times in ten, but another choice of orbitals often changes a share by 10 to 60% of itself, and typically moves a centre by 0.1 eV, or by 0.3 for an early metal's d and 0.7 for a metal's p."}, "notes": ["Our DFT code projects the states on free atoms' orbitals, made orthogonal by Löwdin's method, and our own script averages over energy, so counts and shares are approximate.", "A shell's centre is the mean energy of the middle 80% of its filled states, over all its element's atoms, and its marks are the means around their 10% and 90% points. Its count includes its share of the bonds, so a formally empty shell has one too.", "Energies are from the Fermi level, and states are counted down to −12 eV, or −17 for La 5d. A shell may have gaps between its marks, so its centre is a mean and needn't be a level. Weight in a distant band can pull a mark far out, and the centre too.", "Densities of states are of both spins, and are converged to about 5%, except beside narrow peaks and in dips. Those at the Fermi level are averaged over about 0.1 eV, so beside a steep edge they take in its tail.", "The rest of the states lies in shells that aren't named, such as most elements' outer s, or in no orbital, as between the atoms. Most metals' empty p shells aren't projected on, so their neighbours' counts and shares take in part of that weight.", "The d shell of La is wide enough to take in part of the neighbours' states, so its weight in the filled states and at the Fermi level can be too high.", "The f shell of La is empty in the free atom, so its count is mixed in from other states, and its weight in the filled states and at the Fermi level depends much on the projection.", "These states are calculated without spin–orbit coupling, which would split Ir 5d and Pt 5d."], "structure": {"cell": {"a": 6.008, "b": 4.33, "c": 8.052, "beta": 109.8}, "sites": [["La", "2e", 0.2222, 0.25, 0.4377], ["La", "2e", 0.2255, 0.25, 0.9243], ["Ir", "2e", 0.682, 0.25, 0.2926], ["Pt", "2e", 0.6773, 0.25, 0.7947]], "relaxed_in": "r²SCAN", "starting_structure": "a calculated one from the Open Quantum Materials Database"}, "values": {"filled_shells": {"La 5d": {"electrons_per_atom": 2.1, "centre_eV": -2.72, "lower_mark_eV": -4.5, "upper_mark_eV": -0.7}, "La 4f": {"electrons_per_atom": 0.2, "centre_eV": -2.13, "lower_mark_eV": -3.8, "upper_mark_eV": -0.7}, "Ir 5d": {"electrons_per_atom": 8.1, "centre_eV": -2.22, "lower_mark_eV": -3.8, "upper_mark_eV": -1.5}, "Pt 5d": {"electrons_per_atom": 9.0, "centre_eV": -3.36, "lower_mark_eV": -4.1, "upper_mark_eV": -1.9}}, "states_at_the_fermi_level_per_eV_per_atom": 0.48, "mean_states_per_eV_per_atom_in_ranges_from_the_fermi_level": {"−1.5 to 0 eV": 0.46, "−0.3 to 0 eV": 0.44, "0 to 0.3 eV": 0.59, "0 to 1.5 eV": 0.75}, "shares_at_the_fermi_level_percent": {"La 5d": 58, "Ir 5d": 8, "La 4f": 6, "Pt 5d": 5, "the rest": 24}, "states_at_the_fermi_level_per_eV_per_atom_of_its_element": {"La 5d": 0.55, "La 4f": 0.055, "Ir 5d": 0.16, "Pt 5d": 0.089}}, "ground_state": {"method": "r²SCAN", "program": "our DFT code", "energy_above_hull_meV_per_atom": 10, "magnetic_order": "none"}, "notes_on_the_results": {"notes": ["Within 1.5 eV of the Fermi level the density of states, per eV and atom and averaged over about 0.1 eV, is highest (1.69) at the lower end of that range. Within 1.5 eV of the Fermi level it is lowest (0.068) at −0.90 eV.", "The remaining notes are on the crystal's structure and ground state.", "The crystal lies 10 meV per atom above another structure of this formula, one built by analogy with a form of IrPtSn₂, in space group P-3m1."]}, "run_times": {"this_property": ["Our DFT code, r²SCAN single point with density of states (8 atoms, 280 k-points, 1,620-point k-mesh for the density of states): 28 s on 16 vCPUs (AMD EPYC)."]}}